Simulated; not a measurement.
{"formula": "Te", "space_group": "P3_121", "property": "a dopant's or impurity's charge states, levels and formation energy", "of": {"defect": "interstitial Au"}, "series": ["Guests between the atoms in Te (P3_121)", "Au between the atoms in different crystals"], "results": {"r²SCAN+rVV10": {"method": {"name": "r²SCAN+rVV10 supercell at one k-point, searched from several starting structures in PBEsol, corrected for its size, and set against HSE06's band edges, with the energies of the states that are stable or nearly so from a larger supercell of 117 atoms at four k-points", "program": "VASP 6.6.1 for the supercells and the alignment of the band edges, and our DFT code for the host's permittivities, gap in HSE06 and competing phases, with our own scripts for the search, the relaxations and the size correction", "known_error": "As it's run here, against 10 measured levels of interstitials (all in Si or Ge), this method was 0.08 eV off on average, or 7% of the gap (18% at worst), where guessing mid-gap is 27% off. Any that it didn't find in the gap (2) count as at its edge. That passed our mark. As it's run here, against 33 measured levels of 4d and 5d metals on a site (21 in Si or Ge), this method was 0.18 eV off on average, or 14% of the gap (35% at worst), and mostly too high, where guessing mid-gap is 26% off. Any that it didn't find in the gap (5) count as at its edge. That passed our mark. For impurities of all sorts it missed our pass mark in Ge, since it lacked over a fifth of the levels and it often mistook the change from one guest to another: 29 levels were 24% of the gap off on average, and mostly too high. The tests of the method as it's run here weren't blind: the calculation, and our rules for which values count, were refined after results on those cases had been seen, though nothing was fitted to them. Formation energies were checked only for 8 interstitial 3d metals in Si, and were 0.43 eV (16%) from measured ones on average, and mostly too low.", "formation_energies": "They are VASP's, all raised by 0.03 eV, which is our DFT code's difference from it on single points at a charge of +1, each with its own elements. That is because VASP's PAW files here are lighter."}, "values": {"host_band_gap_in_HSE06_eV": 0.61, "stable_charges": [1, 0], "further_charges_may_be_stable": true, "transition_levels": [{"charges": "+1/0", "rests_on": "a hydrogen-like model with r²SCAN's band mass", "above_valence_band_eV": 0.61, "below_conduction_band_eV": 0.0, "kind": "shallow donor"}], "formation_energy_with_fermi_level_at_valence_band_top_eV": {"+1": 0.74, "0": 1.35}, "formation_energy_with_fermi_level_in_mid_gap_eV": 1.05, "growth_for_these_energies": {"chemical_potentials_from_elements_at_0_K_eV": {"Au": 0.0}}}, "bader_charges": {"method": "Bader's partition of r²SCAN+rVV10's density in our DFT code, on VASP's structures and spins, in units of e. They are usually much smaller than formal charges.", "by_the_cell's_charge": {"+1": {"guest": -0.23, "nearest_neighbours": [{"element": "Te", "count": 4, "mean_charge": 0.06, "in_the_perfect_crystal": 0.0}]}}}, "second_code": {"method": "Our DFT code repeated the stable states in r²SCAN+rVV10 as single points on VASP's structures and spins, with its own PAW files and its own energies of the elements. It then searched each for a lower electronic state, with the spin free and the atoms held. The structures, the band edges, any change in a larger supercell and any hydrogen-like estimate are taken from the first calculation, so those aren't checked.", "formation_energy_from_the_elements_in_mid_gap": {"VASP_eV": 1.02, "dft_eV": 1.05, "difference_as_percent": 2.5}, "search_by_charge": {"+1": "It found no state more than 0.05 eV lower."}}}, "HSE06": {"method": {"name": "HSE06 supercell at one k-point, with the atoms relaxed from where r²SCAN+rVV10 left them after a search in PBEsol, and corrected for its size, with r²SCAN+rVV10's changes of energy in a larger supercell of 117 atoms at four k-points", "program": "Our DFT code, after the semilocal runs in VASP 6.6.1, with our own scripts for the search, the relaxations and the size correction", "known_error": "As it's run here, against 9 measured levels of interstitials (all in Si or Ge), this method was 0.13 eV off on average, or 12% of the gap (28% at worst), where guessing mid-gap is 26% off. Any that it didn't find in the gap (2) count as at its edge. That missed our pass mark, since it lacked over a fifth of the levels. It gave no value for 1 more. As it's run here, against 33 measured levels of 4d and 5d metals on a site (21 in Si or Ge), this method was 0.12 eV off on average, or 10% of the gap (32% at worst), and mostly too high, where guessing mid-gap is 26% off. Any that it didn't find in the gap (6) count as at its edge. That passed our mark. For impurities of all sorts it missed our pass mark in Ge, since it lacked over a fifth of the levels and it often mistook the change from one guest to another: 30 levels were 24% of the gap off on average, and mostly too high. The tests of the method as it's run here weren't blind: the calculation, and our rules for which values count, were refined after results on those cases had been seen, though nothing was fitted to them."}, "values": {"host_band_gap_eV": 0.61, "stable_charges": [1, 0], "further_charges_may_be_stable": true, "transition_levels": [{"charges": "+1/0", "rests_on": "a hydrogen-like model with r²SCAN's band mass", "above_valence_band_eV": 0.61, "below_conduction_band_eV": 0.0, "kind": "shallow donor"}]}}, "DD-RSH-CAM": {"method": {"name": "DD-RSH-CAM supercell at one k-point, with the atoms relaxed from where r²SCAN+rVV10 left them after a search in PBEsol, and corrected for its size, with r²SCAN+rVV10's changes of energy in a larger supercell of 117 atoms at four k-points", "program": "Our DFT code, after the semilocal runs in VASP 6.6.1, with our own scripts for the search, the relaxations and the size correction", "known_error": "As it's run here, against 9 measured levels of interstitials (all in Si or Ge), this method was 0.23 eV off on average, or 20% of the gap (54% at worst), and mostly too high, where guessing mid-gap is 26% off. Any that it didn't find in the gap (2) count as at its edge. That missed our pass mark, since it lacked over a fifth of the levels. It gave no value for 1 more. As it's run here, against 31 measured levels of 4d and 5d metals on a site (21 in Si or Ge), this method was 0.17 eV off on average, or 13% of the gap (32% at worst), and mostly too high, where guessing mid-gap is 25% off. Any that it didn't find in the gap (6) count as at its edge. That passed our mark. It gave no value for 2 more. For impurities of all sorts it missed our pass mark in Ge, since it lacked over a fifth of the levels and it often mistook the change from one guest to another: 30 levels were 23% of the gap off on average, and mostly too high. The tests of the method as it's run here weren't blind: the calculation, and our rules for which values count, were refined after results on those cases had been seen, though nothing was fitted to them."}, "values": {"host_band_gap_eV": 0.41, "stable_charges": [1, 0], "further_charges_may_be_stable": true, "transition_levels": [{"charges": "+1/0", "rests_on": "a hydrogen-like model with r²SCAN's band mass", "above_valence_band_eV": 0.41, "below_conduction_band_eV": 0.0, "kind": "shallow donor"}]}}}, "agreement": "The functionals r²SCAN+rVV10, HSE06 and DD-RSH-CAM agree that this defect can turn positive (a donor level), and that it is stable at a charge of +1 and 0. A level counts here however deep it is, and needn't dope the crystal. Further charges may be stable in each. The one level that can be compared is (+1/0): r²SCAN+rVV10, HSE06 and DD-RSH-CAM make it shallow by the same hydrogen-like model, and differ by under 1% of the gap. These results aren't independent: the hybrids start from r²SCAN+rVV10's structures and spins, or from each other's, and try no other charge, and r²SCAN+rVV10 takes HSE06's band edges.", "formation_energy_from_the_elements_in_mid_gap": {"about": "The guest comes from its element at 0 K, and any atom that it replaces returns to its own, so no compound limits their chemical potentials. The Fermi level is in the middle of HSE06's gap, and each method has its own lowest charge there. The elements have r²SCAN's structures and magnetic orders in each method, but for weak moments and moves worth under 0.05 eV, and any change that r²SCAN found in a larger supercell is added in each. Unless it's noted otherwise, the r²SCAN and rev-vdW-DF2 values are VASP's, shifted by our DFT code's difference from it on single points in r²SCAN. The HSE06 value comes from the same code and supercells as its levels, with no dispersion forces. The rev-vdW-DF2 value comes from single points in VASP on r²SCAN's structures and spins, at each charge within 0.5 eV of the lowest in r²SCAN. HSE06's and rev-vdW-DF2's formation energies haven't been checked against measurements.", "r²SCAN+rVV10": {"program": "VASP, shifted towards our DFT code", "charge": 1, "energy_eV": 1.05}, "HSE06": {"program": "our DFT code", "charge": 1, "energy_eV": 1.0, "by_charge_with_fermi_level_at_valence_band_top_eV": {"+1": 0.7}}, "rev-vdW-DF2": {"program": "VASP, shifted towards our DFT code", "charge": 1, "energy_eV": 0.96}, "agreement": {"on_the_sign": "they agree", "spread_eV": 0.09, "spread_as_percent_of_the_mean_size": 9}}, "explaining_quantities": {"about": "These are for the first supercell, and the charges that came out stable, except those whose energy is only an estimate. Each functional relaxes from the last one's structure, and stops once it's predicted to gain under 8 meV more (16 in r²SCAN, after its first step), so distances may be a few hundredths of an Å off its own minimum, or still the last one's. One k-point can split bonds that should be equal, by as much as 6% for a soft centre in a narrow gap, and so a splitting of that size doesn't show a real distortion. A guest's move off its site may be false too. Orbitals are Kohn–Sham ones at the supercell's one k-point, which misses the band edges, and count from that functional's own valence-band top with no correction for the cell's charge, so they aren't transition levels. The nearest atoms needn't all be bonded.", "host_band_edges_on_r²SCAN+rVV10's_structure_with_the_mean_potentials_aligned": {"r²SCAN+rVV10": {"valence_band_top_eV": 0.0, "conduction_band_bottom_eV": 0.29}, "HSE06": {"valence_band_top_eV": -0.22, "conduction_band_bottom_eV": 0.39}}, "host_static_permittivity_in_r²SCAN_principal_values": [36.9, 36.9, 52.2], "r²SCAN+rVV10": {"moments_and_shares": "within VASP's atomic spheres", "by_charge": {"+1": {"nearest_atoms_Å": {"Te": [2.59, 2.66, 2.71, 2.79]}, "largest_move_of_a_host_atom_Å": 0.56, "the_cell's_moment_μB": 0, "highest_filled_orbital": {"eV": -0.29, "percent_on_the_guest": 4}, "lowest_empty_orbital": {"eV": 0.51, "percent_on_the_guest": 2}}}}, "HSE06": {"moments_and_shares": "Hirshfeld's and Voronoi's, in our DFT code", "by_charge": {"+1": {"nearest_atoms_Å": {"Te": [2.59, 2.67, 2.76, 2.84]}, "largest_move_of_a_host_atom_Å": 0.59, "the_cell's_moment_μB": 0, "highest_filled_orbital": {"eV": -0.3, "percent_on_the_guest": 4}, "lowest_empty_orbital": {"eV": 1.02, "percent_on_the_guest": 1}}}}, "DD-RSH-CAM": {"moments_and_shares": "Hirshfeld's and Voronoi's, in our DFT code", "by_charge": {"+1": {"nearest_atoms_Å": {"Te": [2.6, 2.69, 2.78, 2.83]}, "largest_move_of_a_host_atom_Å": 0.61, "the_cell's_moment_μB": 0, "highest_filled_orbital": {"eV": -0.31, "percent_on_the_guest": 3}, "lowest_empty_orbital": {"eV": 0.75, "percent_on_the_guest": 1}}}}}, "structure": {"host": {"relaxed_in": "r²SCAN+rVV10", "relaxed_by": "our DFT code", "cell": {"a": 4.472, "c": 5.946}, "sites": [["Te", "3a", 0.2642, 0, "1/3"]], "starting_structure": "a measured one from the Crystallography Open Database"}, "defect_in_r²SCAN+rVV10": {"supercell_vectors_Å": [[-13.417, 0.0, 0.0], [-6.708, -11.619, 0.0], [-6.708, 3.873, 11.891]], "the_16_nearest_atoms_from_the_guest_by_charge_Å": {"+1": [["Te", -1.06, -2.36, -0.1], ["Te", 1.53, 2.18, 0.04], ["Te", 1.49, -0.15, 2.27], ["Te", -1.55, 1.14, -2.03], ["Te", -3.17, -0.02, 2.0], ["Te", 0.98, -3.06, -2.01], ["Te", -3.23, 2.13, 0.02], ["Te", 3.22, 1.05, -1.94], ["Te", 3.58, -1.82, 0.03], ["Te", 1.37, -0.05, -3.87], ["Te", -1.39, 1.02, 3.99], ["Te", -0.92, 3.86, 1.99], ["Te", -0.86, -4.2, 2.16], ["Te", 0.95, -2.9, 4.06], ["Te", -3.73, -2.9, -2.01], ["Te", -3.27, -0.1, -4.01]]}}}, "notes": {"on all the methods": ["Charges from +3 to +1 were calculated, in a supercell of 54 atoms whose images lie 13.4 Å apart. There, at one mean-value k-point, away from Γ, VASP relaxed 20 defect structures with PBEsol, and then, with r²SCAN+rVV10, the best at each charge that the defect held. A relaxation stops, often at its first step in the second functional, once it is predicted to gain under 4 meV more in the first or 8 meV in the second (16 after its first step), and that gain is counted. One that runs out of steps may have up to 50 meV left. The size correction (after Kumagai and Oba) uses a static permittivity of 37 to 52 by axis. Across a direct gap of only 0.37 eV that permittivity may be too large, and so the correction too small. It may also be unconverged. Of the structures in PBEsol, 16 began from random places, at a charge of +1. An earlier best structure at each such charge was also relaxed further in PBEsol, towards a tolerance of 0.2 meV. Where PBEsol left other forms near the best there, the lowest few were relaxed in r²SCAN+rVV10 too. That stage, with its finds carried to nearby charges, lowered the first supercell's own state by 0.12 eV at +1. Since the first supercell's size can decide between close structures, two more of them, at a charge of +1, were relaxed in r²SCAN+rVV10 in a larger one too. No clearly lower state came of that.", "Only its likeliest places and some random ones were calculated, so a lower one may have been missed.", "A guest that takes a host atom's site, and leaves that atom between the others, can count as this defect too, but the search often misses such forms. The values aren't compared with those of the two as separate defects, which may cost less.", "Only the nearest neighbours are listed, so longer bonds may be left out.", "Every value leaves out spin–orbit coupling, which in r²SCAN+rVV10 narrows the host's gap by 0.18 eV (56%). It is strong in the 5d shell of Au, so any level or spin that involves that shell is less sure.", "The host was relaxed with its symmetry kept. On a coarser k-mesh that both codes took, VASP's gap with the supercell's PAW files differs from our DFT code's in HSE06 by −0.056 eV (−9.1%), and in DD-RSH-CAM by −0.037 eV (−9.0%). The conduction-band bottom is set by our DFT code's gap, so depths below it from VASP's cells would change by as much against VASP's own.", "DD-RSH-CAM's share of exact exchange comes from the electronic permittivity in r²SCAN, and wasn't made self-consistent. Fitted to the screening in the random-phase approximation on r²SCAN's bands, its inverse range is 1.17 Å⁻¹.", "Spin–orbit coupling closes the host's gap in r²SCAN, or nearly does, and may invert its bands, so that gap's change may understate how far the edges move.", "The search can still miss a lower structure. In 91 settled defects of a random sample, twelve further random starting structures at each charge that they held lowered the least energy at some Fermi level by over 0.1 eV in 11, in r²SCAN's first supercell. The median of those falls was 0.4 eV (17% of the gap), and the largest 1.9 eV. Counting unstable charges too, 27 of 424 states fell by over 0.1 eV. This record's search had one more round than was tested there, and how often that still misses a structure wasn't measured.", "At a charge of +1, the search's last stage replaced its earlier state, for a gain of under 0.5 eV. That earlier state could still be the lower in a larger supercell or a hybrid.", "To scale any error here, 0.1 eV is 16% of this crystal's gap in HSE06. The tests and other runs of ours that the methods' notes cite mostly used earlier builds of the programs."], "on r²SCAN+rVV10": ["Aligned by the mean electrostatic potential, HSE06's valence-band top lies 0.22 eV below r²SCAN+rVV10's, and its conduction-band bottom 0.10 eV above r²SCAN+rVV10's, whose gap is 0.29 eV with the supercell's settings. Unless it is said below, a deep level stays put while those edges move, so its depth changes by that edge's shift.", "With r²SCAN+rVV10, VASP also relaxed the states that are stable or nearly so in a larger supercell, of 117 atoms whose images lie 17.2 Å apart, and corrected them likewise. That changed their energies by −0.01 eV at +1. In that cell they and the perfect crystal were last relaxed with four k-points in place of one, which by itself changed their energies by up to 0.01 eV. The results include those changes, while the structures are the first cell's. Any other charge takes the change of the nearest one that was repeated. Counting from the valence-band top, the first cell alone gave (+1/0) shallow, under 0.01 eV from the conduction-band bottom by a hydrogen-like model.", "The level (+1/0) is shallow: no supercell had that charge, and a hydrogen-like model with a calculated band mass of 0.11 free-electron masses binds it by under 0.01 eV.", "At a charge of +1, it has 4 Te at 2.59 to 2.79 Å.", "Where Au has a partly filled d or f shell, its levels are less sure, since r²SCAN misplaces such a shell. No run was made at a charge of 0, so a deeper state there isn't ruled out. No run was made at a negative charge, since the search stops where PBEsol shows no level of the defect's own for more electrons, so such a state isn't ruled out.", "The formation energies count from the elements at 0 K, and not from a real growth, since a compound that limits that is held out so that predictions can be checked on it. So they don't tell how readily the defect forms, and may be below zero."], "on HSE06": ["Our DFT code then relaxed the perfect cell and one of the defect's structures in HSE06, on the same lattice but without dispersion forces. The perfect cell's atoms moved by up to 0.03 Å, which gained 0.23 eV, and the defect's structures were given the same moves beforehand. The valence-band top and the gap of 0.61 eV are HSE06's by our DFT code for the crystal's own cell, whose atoms were relaxed likewise, but on a k-mesh and with its symmetry kept. That hardly changed the gap.", "At each structure's end our DFT code searched for a lower electronic state, with the net spin free. The atoms were held in that search, so it can miss a state that is lower only once they have moved. For the states that count it found none more than 0.03 eV lower.", "With r²SCAN+rVV10, VASP also relaxed the states that are stable or nearly so in a larger supercell, of 117 atoms whose images lie 17.2 Å apart, and corrected them likewise. That changed their energies by −0.01 eV at +1. In that cell they and the perfect crystal were last relaxed with four k-points in place of one, which by itself changed their energies by up to 0.01 eV. HSE06 wasn't run in that cell, and its energies at those charges are given the same changes. Any other charge takes the change of the nearest one that was repeated.", "As the Fermi level rises through the gap, the defect's charge goes from +1 to 0. (+1/0) is shallow: no supercell had that charge, and a hydrogen-like model with a calculated band mass of 0.11 free-electron masses binds it by under 0.01 eV. No negative state was found to be stable in the gap.", "Counting from the valence-band top, the study from r²SCAN+rVV10's energies, in the same gap, has (+1/0) shallow, under 0.01 eV from the conduction-band bottom by a hydrogen-like model.", "At a charge of +1, it has 4 Te at 2.59 to 2.84 Å.", "The defect's own relaxation in HSE06 gained 0.07 eV at +1.", "Where Au has a partly filled d or f shell, its levels are less sure, since its starting structures and spins come from semilocal functionals, and a hybrid too can misplace such a shell. No run was made at a charge of 0, so a deeper state there isn't ruled out. No run was made at a negative charge, since the search stops where PBEsol shows no level of the defect's own for more electrons, so such a state isn't ruled out.", "A shallow level's depth isn't the hybrid's own, since the model takes the mass and permittivity that the study in r²SCAN used."], "on DD-RSH-CAM": ["Our DFT code then relaxed the perfect cell and one of the defect's structures in DD-RSH-CAM, on the same lattice but without dispersion forces. The perfect cell's atoms moved by up to 0.01 Å, which gained 0.02 eV, and the defect's structures were given the same moves beforehand. The valence-band top and the gap of 0.41 eV are DD-RSH-CAM's by our DFT code for the crystal's own cell, whose atoms were relaxed likewise, but on a k-mesh and with its symmetry kept. That hardly changed the gap. DD-RSH-CAM's share of exact exchange falls from 100% at short range to 3% at long range, which is the inverse of the crystal's electronic permittivity, and is half way between at 0.4 Å.", "At each structure's end our DFT code searched for a lower electronic state, with the net spin free. The atoms were held in that search, so it can miss a state that is lower only once they have moved. For the states that count it found none more than 0.03 eV lower.", "With r²SCAN+rVV10, VASP also relaxed the states that are stable or nearly so in a larger supercell, of 117 atoms whose images lie 17.2 Å apart, and corrected them likewise. That changed their energies by −0.01 eV at +1. In that cell they and the perfect crystal were last relaxed with four k-points in place of one, which by itself changed their energies by up to 0.01 eV. DD-RSH-CAM wasn't run in that cell, and its energies at those charges are given the same changes. Any other charge takes the change of the nearest one that was repeated.", "As the Fermi level rises through the gap, the defect's charge goes from +1 to 0. (+1/0) is shallow: no supercell had that charge, and a hydrogen-like model with a calculated band mass of 0.11 free-electron masses binds it by under 0.01 eV. No negative state was found to be stable in the gap.", "Counting from the valence-band top, the study from r²SCAN+rVV10's energies, in HSE06's gap of 0.6 eV, has (+1/0) shallow, under 0.01 eV from the conduction-band bottom by a hydrogen-like model.", "At a charge of +1, it has 4 Te at 2.60 to 2.83 Å.", "The defect's own relaxation in DD-RSH-CAM gained 0.06 eV at +1.", "Where Au has a partly filled d or f shell, its levels are less sure, since its starting structures and spins come from semilocal functionals, and a hybrid too can misplace such a shell. No run was made at a charge of 0, so a deeper state there isn't ruled out. No run was made at a negative charge, since the search stops where PBEsol shows no level of the defect's own for more electrons, so such a state isn't ruled out.", "A shallow level's depth isn't the hybrid's own, since the model takes the mass and permittivity that the study in r²SCAN used."]}, "run_times": ["HSE06 single point, with a search for lower states, in our DFT code (54 atoms): 833 s on 8 vCPUs (Intel Xeon).", "HSE06 relaxation, with a search for lower states, in our DFT code, 2 runs (54 to 55 atoms): 304 to 531 s each on 8 vCPUs (AMD EPYC).", "HSE06 band edges of the host in our DFT code, 2 runs (3 atoms): 18 to 27 s each on 16 vCPUs (AMD EPYC, Intel Xeon).", "HSE06 relaxation of the host's own cell in our DFT code (3 atoms): 12 s on 8 vCPUs (AMD EPYC).", "DD-RSH-CAM single point, with a search for lower states, in our DFT code (54 atoms): 665 s on 8 vCPUs (Intel Xeon).", "DD-RSH-CAM relaxation, with a search for lower states, in our DFT code, 2 runs (54 to 55 atoms): 296 to 971 s each on 8 vCPUs (AMD EPYC).", "DD-RSH-CAM band edges of the host in our DFT code, 2 runs (3 atoms): 32 to 43 s each on 16 vCPUs (AMD EPYC, Intel Xeon).", "DD-RSH-CAM relaxation of the host's own cell in our DFT code (3 atoms): 31 s on 8 vCPUs (Intel Xeon).", "HSE06 single point of a reference in our DFT code (1 atoms): 9 s on 8 vCPUs (AMD EPYC).", "r²SCAN+rVV10 single point, with a search for lower states, in our DFT code, 2 runs (54 to 55 atoms): 77 to 206 s each on 8 vCPUs (AMD EPYC, Intel Xeon).", "r²SCAN+rVV10 single point of a reference in our DFT code (1 atoms): 5 s on 8 vCPUs (AMD EPYC)."]}